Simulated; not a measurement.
{"formula": "La4IrGa3", "space_group": "Pmm2", "property": "Bader charges", "method": {"name": "r²SCAN, with Bader's analysis of the density", "program": "our DFT code", "known_error": "In our tests on over 100 crystals, our DFT code's and VASP's mean charges of an element differed by 0.01 e in the median, and by about 0.3 e at most, in perchlorates, where our DFT code's match a calculation with all the electrons."}, "notes": ["Sites are numbered by element in the order of the structure's list, and are given only where an element's atoms differ by 0.05 e or more.", "A Bader charge is not an oxidation state: in a salt it's usually smaller, and in an alloy it also counts how the atoms share the space.", "Our own script averages the atoms' charges, and gives any maximum of the density on a bond between two like atoms of a non-metal or metalloid to those atoms.", "Electrons between the atoms, as in an electride, count as an atom's unless the density has a maximum there.", "The values leave out spin–orbit coupling."], "structure": {"cell": {"a": 4.343, "b": 4.503, "c": 10.975}, "sites": [["La", "1a", 0, 0, 0], ["La", "1b", 0, 0.5, 0.4714], ["La", "1c", 0.5, 0, 0.7018], ["La", "1d", 0.5, 0.5, 0.2045], ["Ir", "1a", 0, 0, 0.2685], ["Ga", "1b", 0, 0.5, 0.7746], ["Ga", "1c", 0.5, 0, 0.4044], ["Ga", "1d", 0.5, 0.5, 0.9139]], "relaxed_in": "r²SCAN", "starting_structure": "a calculated one from the Alexandria database"}, "values": {"mean_charges_e": {"La": 1.27, "Ir": -1.82, "Ga": -1.08}, "charges_of_unlike_sites_e": {"La1": 1.25, "La2": 1.26, "La3": 1.24, "La4": 1.32, "Ga1": -1.19, "Ga2": -0.85, "Ga3": -1.22}, "mean_basin_volumes_Å3": {"La": 25.5, "Ir": 30.5, "Ga": 27.3}}, "ground_state": {"method": "r²SCAN", "program": "our DFT code", "energy_above_hull_meV_per_atom": 37, "magnetic_order": "none"}, "run_times": {"this_property": ["Our DFT code, r²SCAN single point with Bader charges (8 atoms, 432 k-points): 65 s on 4 vCPUs (AMD EPYC)."]}}